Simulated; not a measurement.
{"material": "amorphous SiO₂/largely crystalline HfO₂ with an oxide layer of 75% Tc and 25% Ba", "family": "dipole layers between amorphous silica and largely crystalline hafnia", "design": {"dopant": "Tc", "codopant": "Ba", "share": 25}, "added_cations_1e14_per_cm2": {"Ba": 1.81, "Tc": 5.44}, "method": "Learned potentials made this structure. NEP89 quenched the two films, and PET-MAD relaxed them, and then, with every mass set to 25 u, melted the middle of the stack at 5000 K, held it at 3200 K for 4.5 ps, cooled it to 1400 K in 9 ps and then to 100 K, and relaxed it. r²SCAN at 500 eV (PAW, Γ point, dipole correction) then relaxed it for up to 12 steps, towards 0.12 eV/Å. Atoms tagged 0 stayed where the potentials put them, and those tagged 2 moved as one body. The undoped stacks' and crystalline oxides' values were calculated beforehand in the DFT code, with the same PAW files. A threshold shift is the vacuum step of a blank, which is the same stack with a layer of HfO₂, less this stack's. In trials with Tc alone, no chain of bonds joined the silica to the hafnia in 8 of 11 cells. The shift of such a cell is that of two separate faces with the oxide between them, and not of a bonded gate stack.", "check_against_measurements": "This method missed its check: for six elements, differences between mean shifts were 0.32 V off, where 0.25 was allowed and predicting no change gives 0.44. That supports a large change's direction, and not its size. The other quantities are unchecked. No measured shift was compared for Ba. No measured shift was compared for Tc.", "limits": "There is no silicon channel, gate metal or fixed charge, and the layer was put at the interface by hand. The potentials have no explicit long-range electrostatics. PET-MAD's energies favour large dipoles more than r²SCAN's do, so it probably exaggerates differences between layers. The slab's free faces can set its gap. The melt's height is fixed by an assumed volume for each oxide, which the added thickness mostly repeats.", "note": "This is one small glass. Its step scatters from glass to glass by 0.6 to 1.2 V, depending on the layer, so only the mean of many is a prediction. A state's shares are as the DFT code divides it among the atoms, and another division would give other shares.", "zero_of_the_shifts": "The blank only adds HfO₂ to HfO₂, which should shift nothing, yet its vacuum step lies 0.26 ± 0.05 V from that of the stack with no layer, for an unknown cause. So the zero of these shifts is unsure by about that much, and those from the blank were mostly more negative than the measured ones.", "left_out_of_the_mean_because": "the gap was under 0.2 eV", "r2SCAN": {"vacuum_step_hafnia_less_silica_eV": 0.415, "slab_gap_eV": 0.029, "highest_filled_state_shares": {"O": 0.94, "Si": 0.0, "Hf": 0.06, "Tc": 0.0, "Ba": 0.0}, "lowest_empty_state_shares": {"O": 0.49, "Si": 0.02, "Hf": 0.0, "Tc": 0.5, "Ba": 0.0}, "threshold_shift_V": -1.877, "largest_force_left_eV_per_angstrom": 0.856, "dopants": {"Ba": {"effective_coordination_number": 5.42, "oxygen_bond_angstrom": 2.673, "share_of_its_oxygens_on_Si": 0.45, "share_of_its_oxygens_on_Hf": 0.0}, "Tc": {"effective_coordination_number": 3.85, "oxygen_bond_angstrom": 1.719, "share_of_its_oxygens_on_Si": 0.12, "share_of_its_oxygens_on_Hf": 0.28}}, "Si_O_Si_bridges": 45, "oxygens_on_one_Si": 6, "O_O_bonds": 0}, "structure_from_the_learned_potentials": {"cell_angstrom": [10.5, 10.5, 32.0], "elements": "O Si O O O O O O O O O O O Si Si Si O O Si Si O O O O Si Si O Si Si O Si O Si O O O O Si O Si Si O O O Si O O O O O Si O O O O O O O Si O Si O Si O O Si Si Si Si O O O Hf O O Hf Hf O O O O O O O O O O O O Hf O O O Hf O Hf O O O O O O Hf O Hf O O Hf Hf Hf O O Hf O O O Hf Hf O O O O Hf O Hf Hf O Hf O Hf O Hf O O Hf Hf O O O Hf O O O Hf O O O O O O O O Tc O Tc O O O O O Tc O Tc O O Tc O Ba Tc O Ba O O O O", "tags": "0110011100010000110011011111000110010011100000101001011000011110001100111112112222211121222111121121222111221121222211221121212211222112221112121111111111111111111111111111111", "positions_angstrom": [[9.02, 7.674, 6.214], [9.007, 8.679, 12.236], [2.126, 4.671, 10.005], [6.569, 7.898, 8.824], [5.704, 0.952, 7.865], [4.584, 10.455, 11.14], [8.206, 9.599, 13.193], [2.562, 1.859, 9.752], [7.184, 9.766, 6.276], [5.627, 4.313, 5.648], [6.888, 3.154, 7.532], [0.912, 2.816, 11.497], [9.786, 10.264, 6.173], [10.114, 6.482, 6.552], [3.222, 9.884, 6.494], [6.782, 3.162, 5.904], [0.07, 9.132, 12.135], [2.661, 8.966, 12.366], [4.653, 4.762, 6.913], [9.652, 3.538, 6.188], [5.945, 6.093, 10.633], [1.74, 9.759, 10.152], [3.261, 10.345, 8.046], [5.659, 2.228, 9.935], [4.808, 6.637, 11.629], [2.216, 6.324, 9.956], [6.916, 10.308, 9.91], [1.416, 8.729, 11.345], [9.175, 4.836, 8.81], [6.327, 1.685, 5.414], [5.993, 0.391, 6.341], [8.757, 2.892, 12.215], [5.924, 0.782, 10.711], [0.166, 2.249, 6.047], [3.303, 5.57, 6.489], [1.46, 0.315, 16.973], [5.41, 5.811, 7.879], [2.508, 6.942, 6.906], [3.585, 6.817, 10.616], [4.672, 3.934, 12.783], [7.65, 8.948, 9.471], [2.224, 7.022, 8.498], [3.272, 8.268, 6.413], [9.987, 6.098, 8.144], [8.67, 9.215, 6.704], [1.891, 0.118, 5.872], [8.417, 8.344, 10.761], [4.352, 3.371, 7.75], [6.213, 3.777, 12.248], [10.084, 5.055, 5.742], [0.534, 0.724, 6.576], [9.738, 4.408, 10.263], [1.067, 7.062, 6.194], [3.521, 3.268, 11.793], [4.456, 5.55, 12.778], [8.748, 9.251, 8.326], [8.274, 3.358, 5.332], [9.363, 3.619, 7.771], [5.638, 2.512, 8.338], [4.56, 3.179, 14.19], [7.223, 2.6, 12.685], [5.152, 8.081, 12.275], [10.045, 3.683, 11.654], [4.597, 10.316, 5.774], [0.81, 0.624, 8.206], [6.348, 6.304, 9.079], [2.318, 3.167, 10.699], [4.235, 9.445, 12.415], [2.168, 0.381, 9.095], [7.698, 5.417, 9.074], [6.7, 1.219, 12.06], [1.142, 7.183, 10.848], [0.207, 7.408, 21.492], [9.985, 2.075, 16.365], [9.114, 8.731, 21.126], [2.047, 0.69, 26.235], [3.721, 2.197, 21.519], [7.31, 6.135, 22.868], [3.796, 7.089, 26.667], [3.796, 9.896, 26.607], [7.295, 9.898, 26.615], [7.298, 1.839, 26.666], [3.797, 4.647, 26.613], [7.672, 0.781, 22.014], [7.193, 3.557, 22.866], [5.8, 8.389, 17.142], [9.037, 4.693, 24.659], [1.747, 8.715, 20.891], [9.045, 7.415, 24.851], [9.046, 0.693, 26.237], [5.545, 9.941, 24.654], [2.089, 3.559, 21.071], [1.789, 6.294, 20.788], [5.484, 10.003, 22.43], [0.366, 8.759, 23.055], [2.047, 5.941, 26.24], [5.198, 3.695, 21.031], [6.224, 5.913, 20.607], [9.036, 9.942, 24.653], [6.906, 3.204, 19.226], [7.294, 4.649, 26.621], [5.546, 4.693, 24.658], [5.548, 0.692, 26.239], [3.754, 0.804, 22.922], [5.534, 5.102, 22.551], [3.79, 8.868, 22.964], [3.796, 1.837, 26.665], [0.297, 3.278, 25.139], [0.467, 2.328, 21.203], [2.152, 5.009, 22.518], [2.044, 4.689, 24.657], [0.086, 1.69, 19.143], [3.798, 8.527, 25.136], [2.047, 2.162, 24.848], [5.547, 7.414, 24.854], [2.044, 9.938, 24.652], [2.137, 10.037, 22.463], [9.057, 4.789, 22.5], [0.294, 9.897, 26.605], [0.297, 7.089, 26.665], [2.172, 3.091, 16.281], [0.172, 0.758, 22.416], [0.297, 8.526, 25.135], [3.815, 3.617, 18.573], [7.297, 3.282, 25.142], [9.063, 10.059, 22.602], [7.298, 7.091, 26.668], [3.797, 3.278, 25.139], [0.297, 3.494, 22.966], [7.058, 2.47, 21.097], [0.298, 1.838, 26.664], [9.045, 5.943, 26.242], [5.549, 2.165, 24.853], [8.266, 7.667, 16.281], [7.382, 7.509, 21.324], [5.548, 5.942, 26.243], [9.047, 2.166, 24.851], [0.295, 4.647, 26.61], [9.31, 10.21, 17.542], [5.591, 4.624, 19.205], [3.753, 3.535, 23.074], [2.046, 7.412, 24.85], [6.737, 5.802, 17.808], [7.296, 8.532, 25.139], [7.132, 1.856, 16.699], [1.175, 4.674, 18.299], [2.164, 1.017, 20.964], [7.141, 2.403, 14.297], [8.987, 7.128, 12.934], [7.795, 7.998, 19.057], [4.475, 10.178, 13.797], [9.119, 6.169, 21.0], [9.719, 5.903, 14.019], [5.594, 4.008, 16.602], [5.918, 2.576, 15.771], [3.126, 5.63, 16.631], [8.553, 5.076, 14.889], [5.416, 1.144, 21.053], [1.746, 7.62, 18.252], [5.848, 8.715, 21.02], [7.165, 7.462, 17.573], [0.328, 6.0, 22.902], [2.775, 7.547, 19.575], [4.694, 1.41, 16.071], [3.839, 6.053, 22.567], [2.577, 4.278, 17.462], [7.306, 8.844, 23.058], [2.531, 1.222, 14.543], [10.464, 0.953, 17.537], [3.766, 8.894, 19.438], [6.754, 9.875, 15.045], [3.9, 6.23, 19.24], [0.419, 6.532, 14.991], [10.495, 4.756, 12.821], [9.073, 3.204, 21.089]]}, "structure_after_r2SCAN": {"cell_angstrom": [10.5, 10.5, 32.0], "elements": "O Si O O O O O O O O O O O Si Si Si O O Si Si O O O O Si Si O Si Si O Si O Si O O O O Si O Si Si O O O Si O O O O O Si O O O O O O O Si O Si O Si O O Si Si Si Si O O O Hf O O Hf Hf O O O O O O O O O O O O Hf O O O Hf O Hf O O O O O O Hf O Hf O O Hf Hf Hf O O Hf O O O Hf Hf O O O O Hf O Hf Hf O Hf O Hf O Hf O O Hf Hf O O O Hf O O O Hf O O O O O O O O Tc O Tc O O O O O Tc O Tc O O Tc O Ba Tc O Ba O O O O", "tags": "0110011100010000110011011111000110010011100000101001011000011110001100111112112222211121222111121121222111221121222211221121212211222112221112121111111111111111111111111111111", "positions_angstrom": [[9.02, 7.674, 6.214], [9.031, 8.729, 12.199], [2.112, 4.683, 9.946], [6.569, 7.898, 8.824], [5.704, 0.952, 7.865], [4.593, 10.478, 11.186], [8.243, 9.697, 13.108], [2.541, 1.864, 9.735], [7.184, 9.766, 6.276], [5.627, 4.313, 5.648], [6.888, 3.154, 7.532], [0.916, 2.882, 11.486], [9.786, 10.264, 6.173], [10.114, 6.482, 6.552], [3.222, 9.884, 6.494], [6.782, 3.162, 5.904], [0.096, 9.146, 12.098], [2.695, 8.952, 12.374], [4.653, 4.762, 6.913], [9.652, 3.538, 6.188], [5.954, 6.108, 10.63], [1.778, 9.749, 10.146], [3.261, 10.345, 8.046], [5.683, 2.216, 9.928], [4.816, 6.662, 11.626], [2.229, 6.328, 9.955], [6.917, 10.303, 9.942], [1.458, 8.734, 11.354], [9.175, 4.836, 8.81], [6.327, 1.685, 5.414], [5.993, 0.391, 6.341], [8.753, 2.877, 12.122], [5.934, 0.789, 10.751], [0.166, 2.249, 6.047], [3.303, 5.57, 6.489], [0.968, 0.668, 17.149], [5.41, 5.811, 7.879], [2.508, 6.942, 6.906], [3.607, 6.811, 10.591], [4.675, 3.95, 12.701], [7.65, 8.948, 9.477], [2.224, 7.022, 8.498], [3.272, 8.268, 6.413], [9.987, 6.098, 8.144], [8.67, 9.215, 6.704], [1.891, 0.118, 5.872], [8.443, 8.332, 10.739], [4.352, 3.371, 7.75], [6.223, 3.824, 12.162], [10.084, 5.055, 5.742], [0.534, 0.724, 6.576], [9.752, 4.458, 10.262], [1.067, 7.062, 6.194], [3.558, 3.326, 11.677], [4.461, 5.567, 12.762], [8.748, 9.251, 8.326], [8.274, 3.358, 5.332], [9.363, 3.619, 7.771], [5.638, 2.512, 8.338], [4.587, 3.144, 14.075], [7.229, 2.668, 12.657], [5.171, 8.102, 12.258], [10.038, 3.713, 11.649], [4.597, 10.316, 5.774], [0.81, 0.624, 8.206], [6.348, 6.304, 9.079], [2.31, 3.191, 10.664], [4.259, 9.461, 12.465], [2.168, 0.381, 9.095], [7.698, 5.417, 9.074], [6.686, 1.255, 12.103], [1.172, 7.185, 10.861], [0.056, 8.098, 21.471], [10.057, 2.92, 16.528], [8.968, 9.432, 21.085], [1.899, 1.387, 26.218], [3.57, 2.884, 21.506], [7.16, 6.854, 22.866], [3.648, 7.786, 26.65], [3.648, 10.593, 26.59], [7.147, 10.595, 26.598], [7.15, 2.536, 26.649], [3.649, 5.344, 26.596], [7.63, 1.525, 21.916], [7.047, 4.262, 22.842], [5.76, 9.164, 17.14], [8.889, 5.39, 24.642], [1.602, 9.405, 20.827], [8.898, 8.112, 24.834], [8.898, 1.39, 26.22], [5.397, 10.638, 24.637], [1.929, 4.246, 21.048], [1.654, 6.982, 20.776], [5.339, 10.686, 22.395], [0.219, 9.456, 23.016], [1.899, 6.638, 26.223], [5.04, 4.397, 21.047], [6.05, 6.646, 20.616], [8.888, 10.639, 24.636], [6.745, 3.974, 19.209], [7.146, 5.346, 26.604], [5.398, 5.39, 24.641], [5.4, 1.389, 26.222], [3.576, 1.475, 22.895], [5.394, 5.804, 22.573], [3.646, 9.562, 22.91], [3.648, 2.534, 26.648], [0.149, 3.975, 25.122], [0.302, 3.031, 21.223], [1.992, 5.692, 22.511], [1.896, 5.386, 24.64], [-0.348, 2.111, 19.252], [3.65, 9.224, 25.119], [1.899, 2.859, 24.831], [5.399, 8.111, 24.837], [1.896, 10.635, 24.635], [1.95, 10.741, 22.415], [8.906, 5.501, 22.493], [0.146, 10.594, 26.588], [0.15, 7.786, 26.648], [2.303, 3.387, 16.227], [0.056, 1.459, 22.431], [0.149, 9.223, 25.118], [3.755, 4.226, 18.516], [7.149, 3.98, 25.125], [8.926, 10.756, 22.578], [7.15, 7.788, 26.651], [3.649, 3.975, 25.122], [0.158, 4.189, 22.947], [6.939, 3.184, 21.071], [0.15, 2.535, 26.647], [8.897, 6.64, 26.226], [5.401, 2.862, 24.836], [8.074, 8.102, 16.223], [7.24, 8.219, 21.317], [5.4, 6.639, 26.226], [8.899, 2.863, 24.834], [0.148, 5.344, 26.593], [8.661, 11.141, 17.259], [5.4, 5.369, 19.281], [3.59, 4.223, 23.053], [1.899, 8.109, 24.833], [6.282, 6.475, 17.661], [7.148, 9.228, 25.122], [7.323, 3.223, 16.695], [0.989, 4.733, 18.25], [2.008, 1.713, 20.916], [7.21, 2.577, 14.277], [9.0, 7.201, 12.946], [7.701, 8.438, 19.01], [4.515, 10.172, 13.853], [8.962, 6.87, 20.996], [9.558, 5.925, 14.048], [5.225, 4.637, 16.106], [5.99, 3.195, 15.713], [2.703, 6.114, 16.599], [8.253, 5.198, 14.778], [5.295, 1.854, 21.082], [1.465, 8.192, 18.232], [5.715, 9.443, 20.953], [6.97, 8.054, 17.534], [0.174, 6.698, 22.88], [2.569, 8.206, 19.498], [5.146, 1.805, 16.292], [3.686, 6.745, 22.585], [2.44, 4.653, 17.394], [7.154, 9.572, 23.019], [2.83, 1.087, 15.202], [10.064, 1.587, 17.585], [3.54, 9.552, 19.236], [6.904, 10.36, 14.973], [3.703, 6.887, 19.18], [0.194, 6.468, 15.132], [10.375, 4.77, 12.877], [8.943, 3.952, 21.063]]}, "run_times": ["melt and quench of 2 cells with the learned potential PET-MAD, 64 runs (175 atoms): 2,248 to 10,662 s each on 4 vCPUs (AMD EPYC, Intel Xeon).", "r²SCAN relaxation, 127 runs (175 atoms): 218 to 2,602 s each on 16 vCPUs (AMD EPYC, Intel Xeon).", "HSE06 single point, 2 runs (175 atoms): 895 to 1,028 s each on 16 vCPUs (AMD EPYC)."]}